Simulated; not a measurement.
{"formula": "La3Ga", "space_group": "Pm-3m", "property": "shifts of the vibrations at Γ with pressure", "method": {"name": "harmonic modes at Γ, from force constants by perturbation theory in r²SCAN, in cells with 2% less and more volume, with the shape and atoms relaxed", "program": "The DFT code, with our own scripts for the modes and their slopes", "known_error": "In our only test on a metal, Sb, the slope was nearly twice the measured one, while in 14 insulators without moments, half of 62 measured slopes, all under 10 cm⁻¹ per GPa, were met within 0.4."}, "notes": ["A Grüneisen parameter is −d ln ν/d ln V, and a slope is that times the frequency over the bulk modulus, both at zero pressure and 0 K.", "A line whose frequency is imaginary or zero is given no shift.", "In our tests, two codes' Grüneisen parameters differed by up to 0.15 for lines above 170 cm⁻¹, and mostly by up to 0.4 for those from 90 to 150, and none under 90 was compared. For a line near 90 cm⁻¹ that pressure softens fast, they were −5.9 and −4.4.", "In our tests on 20 non-magnetic metals in r²SCAN, 1.5 times the k-points along each axis changed the highest line's Grüneisen parameter by 3% or less in 18, and by 10 and 14% in the other two.", "A negative frequency is an imaginary one.", "The k-points can move a metal's low modes far: in our tests a denser mesh raised one by half in one metal, and made a large imaginary one real in another.", "The remaining notes are on the crystal's structure and ground state.", "A real form can lie above another if it is made at high pressure or temperature. DFT can also misrank two forms, as r²SCAN puts rutile above anatase, and hcp Co above bcc."], "caution": "Some of these results are doubtful; see the notes after them.", "values": {"highest_mode_slope_cm-1_per_GPa": 0.2, "highest_mode_gruneisen_parameter": 0.1, "least_gruneisen_parameter_of_modes_from_50_cm-1": 0.1, "modes": [{"frequency_cm-1": -19, "symmetry": "T2u", "allowed_in": "neither Raman nor infrared", "gruneisen_parameter": null, "slope_cm-1_per_GPa": null, "kinetic_energy_and_motion": "La 100%"}, {"frequency_cm-1": 84, "symmetry": "T1u", "allowed_in": "infrared", "gruneisen_parameter": 2.4, "slope_cm-1_per_GPa": 4.9, "kinetic_energy_and_motion": "Ga 86%"}, {"frequency_cm-1": 98, "symmetry": "T1u", "allowed_in": "infrared", "gruneisen_parameter": 0.1, "slope_cm-1_per_GPa": 0.2, "kinetic_energy_and_motion": "La 100%"}], "bulk_modulus_GPa": 41}, "structure": {"cell": {"a": 4.933}, "sites": [["La", "3c", 0, 0.5, 0.5], ["Ga", "1a", 0, 0, 0]], "relaxed_in": "r²SCAN", "starting_structure": "a calculated one from the Materials Project"}, "ground_state": {"method": "r²SCAN", "program": "dft", "energy_above_hull_meV_per_atom": 72, "magnetic_order": "none"}, "notes_on_the_results": {"notes": ["If it's really a metal, free electrons largely hide the infrared lines.", "The lowest frequency is too near zero to tell whether the crystal would distort, since for such a vibration a real one under 20 cm⁻¹ can't be told from an imaginary one.", "Its harmonic spectrum, by frozen waves, has a mode of 16i cm⁻¹ at Γ, so the crystal may distort at 0 K, and all of this is for the undistorted structure.", "The remaining notes are on the crystal's structure and ground state.", "The crystal lies 72 meV per atom above another structure of this formula, one from our own calculations in space group P2_1/c."]}, "run_times": {"this_property": ["r²SCAN relaxation in a fixed cell, 2 runs (4 atoms, 2,048 k-points, 1 step): 12 to 13 s each on 4 vCPUs (AMD EPYC).", "r²SCAN relaxation in a fixed cell (4 atoms, 2,048 k-points, 1 step): 6 s on 16 vCPUs (AMD EPYC).", "r²SCAN DFPT Γ-point phonons with their ground state, 3 runs (4 atoms, 13×13×13 k-mesh): 1.8 to 2.3 min each on 16 vCPUs (AMD EPYC), summing to 6.4 min.", "Together these used 1.8 vCPU-hours."]}}